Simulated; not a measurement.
{"formula": "Y5IrTe4", "space_group": "I4/mmm", "property": "orbital make-up of the electronic states", "method": {"name": "r²SCAN+rVV10, with Löwdin's projections of the states", "program": "our DFT code", "known_error": "In our tests on 61 crystals, our DFT code and VASP agreed within 0.05 eV on a centre and 1 point on a share nine times in ten, but another choice of orbitals often changes a share by 10 to 60% of itself, and typically moves a centre by 0.1 eV, or by 0.3 for an early metal's d and 0.7 for a metal's p."}, "notes": ["Our DFT code projects the states on free atoms' orbitals, made orthogonal by Löwdin's method, and our own script averages over energy, so counts and shares are approximate.", "A shell's centre is the mean energy of the middle 80% of its filled states, over all its element's atoms, and its marks are the means around their 10% and 90% points. Its count includes its share of the bonds, so a formally empty shell has one too.", "Energies are from the Fermi level, and states are counted down to −12 eV, or −17 for Y 4d, Te 5s and Te 5p. A shell may have gaps between its marks, so its centre is a mean and needn't be a level. Weight in a distant band can pull a mark far out, and the centre too.", "Densities of states are of both spins, and are converged to about 5%, except beside narrow peaks and in dips. Those at the Fermi level are averaged over about 0.1 eV, so beside a steep edge they take in its tail.", "The rest of the states lies in shells that aren't named, such as most elements' outer s, or in no orbital, as between the atoms. Most metals' empty p shells aren't projected on, so their neighbours' counts and shares take in part of that weight.", "The d shell of Y is wide enough to take in part of the neighbours' states, so its weight in the filled states and at the Fermi level can be too high.", "These states are calculated without spin–orbit coupling, which would split Ir 5d and Te 5p."], "structure": {"cell": {"a": 4.244, "c": 31.032}, "sites": [["Y", "2a", 0, 0, 0], ["Y", "4e", 0, 0, 0.2101], ["Y", "4e", 0, 0, 0.4175], ["Ir", "2b", 0, 0, 0.5], ["Te", "4e", 0, 0, 0.1048], ["Te", "4e", 0, 0, 0.3094]], "relaxed_in": "r²SCAN+rVV10", "starting_structure": "a calculated one from the Alexandria database"}, "values": {"filled_shells": {"Y 4d": {"electrons_per_atom": 2.1, "centre_eV": -3.01, "lower_mark_eV": null, "upper_mark_eV": -0.3}, "Ir 5d": {"electrons_per_atom": 8.1, "centre_eV": -2.71, "lower_mark_eV": -3.5, "upper_mark_eV": -1.8}, "Te 5s": {"electrons_per_atom": 1.6, "centre_eV": -12.45, "lower_mark_eV": -12.9, "upper_mark_eV": -11.7}, "Te 5p": {"electrons_per_atom": 4.5, "centre_eV": -4.11, "lower_mark_eV": -5.5, "upper_mark_eV": -2.8}}, "states_at_the_fermi_level_per_eV_per_atom": 0.51, "mean_states_per_eV_per_atom_in_ranges_from_the_fermi_level": {"−1.5 to 0 eV": 0.28, "−0.3 to 0 eV": 0.44, "0 to 0.3 eV": 0.48, "0 to 1.5 eV": 0.61}, "shares_at_the_fermi_level_percent": {"Y 4d": 73, "Te 5p": 7, "Ir 5d": 6, "the rest": 14}, "states_at_the_fermi_level_per_eV_per_atom_of_its_element": {"Y 4d": 0.75, "Ir 5d": 0.3, "Te 5s": 0.005, "Te 5p": 0.085}}, "ground_state": {"method": "r²SCAN+rVV10", "program": "our DFT code", "energy_above_hull_meV_per_atom": 94, "magnetic_order": "none"}, "notes_on_the_results": {"notes": ["Part of Y 4d lies far down, among the s bands, which pull its lower mark down to −7.8 eV, so that isn't given as a value.", "Within 1.5 eV of the Fermi level the density of states, per eV and atom and averaged over about 0.1 eV, is highest (0.76) at +0.45 eV. Within 1.5 eV of the Fermi level it is lowest (0.051) at −1.25 eV."]}, "run_times": {"this_property": ["Our DFT code, r²SCAN+rVV10 single point with density of states (10 atoms, 9×9×9 k-mesh, 16×16×16 k-mesh for the density of states): 56 s on 16 vCPUs (AMD EPYC)."]}}